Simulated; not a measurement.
{"formula": "Pd4AuHgAs", "space_group": "P4/mmm", "property": "electric field gradients and quadrupole couplings", "method": {"name": "r²SCAN", "program": "dft", "known_error": "These runs use's own PAW data, which differ from the ground state's."}, "notes": ["The gradients are for atoms at rest. Vzz is the tensor's principal value of largest size. A coupling is the size of eQVzz/h, for the isotope's tabulated quadrupole moment Q (Stone, IAEA, INDC(NDS)-0833, 2021).", "Spin–orbit coupling is left out, which can move the gradients at and beside Au and Hg. In our tests it moved some heavy elements' by next to nothing, and Bi's in Bi₂Se₃ by over half.", "We haven't compared a gradient at Hg with measurement, so the known error doesn't cover it."], "caution": "Some of these results are doubtful; see the notes after them.", "structure": {"cell": {"a": 4.064, "c": 7.084}, "sites": [["Pd", "4i", 0, 0.5, 0.2936], ["Au", "1a", 0, 0, 0], ["Hg", "1c", 0.5, 0.5, 0], ["As", "1b", 0, 0, 0.5]], "relaxed_in": "r²SCAN", "starting_structure": "a calculated one, made by putting other elements into a structure from the Materials Project or the Crystallography Open Database and relaxing it with the learned potential PET-OMat"}, "values": {"sites": {"Pd": {"Vzz_1e21_V_per_m2": null}, "Au": {"Vzz_1e21_V_per_m2": -4.19, "asymmetry": 0.0, "Vzz_axis": "along c", "isotope": "197Au", "quadrupole_coupling_size_MHz": 55.5, "highest_NQR_line_MHz": 27.7}, "Hg": {"Vzz_1e21_V_per_m2": -2.06, "asymmetry": 0.0, "isotope": "201Hg", "quadrupole_coupling_size_MHz": 19.3, "highest_NQR_line_MHz": 9.63}, "As": {"Vzz_1e21_V_per_m2": 0.74, "asymmetry": 0.0, "isotope": "75As", "quadrupole_coupling_size_MHz": 5.58, "highest_NQR_line_MHz": 2.79}}}, "ground_state": {"method": "r²SCAN", "program": "dft", "energy_above_hull_meV_per_atom": 0, "magnetic_order": "none"}, "notes_on_the_results": {"notes": ["In 10²¹ V/m², Vzz comes out as −1.95 (asymmetry 0.11) at Pd. That isn't given as a value, since it's what is left of large parts that cancel, on which our codes have disagreed.", "At Au, a coarser mesh of k-points changes the gradient by 7%.", "By Löwdin's projections in the DFT code, Au's d orbitals hold 9.77 electrons, and dxy + dx²−y² − (dxz + dyz)/2 − dz² is +0.02, with z along the axis of Vzz. These counts move charge from anions to cations, so they compare only between sites with like neighbours, and to about 0.03 electron. A positive imbalance makes Vzz more positive, but uneven p orbitals, which aren't counted, often outweigh it.", "The gradient at Au is less sure than the known error says. Those of linear gold(I) were 11 to 38% too small, and those of square-planar gold(III) up to 1.9 mm/s off, most of all where the measured one is near zero.", "At Hg and As, a coarser mesh of k-points may change the gradient by up to a quarter, or by 0.04 × 10²¹ V/m² where it is small."]}, "run_times": {"this_property": ["r²SCAN single point with electric field gradients (7 atoms, 3,136 k-points): 76 s on 4 vCPUs (Intel Xeon).", "r²SCAN single point with electric field gradients on a coarser k-mesh as a check (7 atoms, 1,536 k-points): 43 s on 4 vCPUs (Intel Xeon).", "r²SCAN single point (7 atoms, 720 k-points): 36 s on 4 vCPUs (Intel Xeon).", "Together these used 10 vCPU-minutes."]}}